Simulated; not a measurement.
{"formula": "Cs6CaS4", "space_group": "P6_3mc", "property": "refractive index and optical absorption", "method": {"name": "r²SCAN+rVV10 by independent particles, moved to HSE06's gap, without excitons, local fields, phonons or spin–orbit coupling", "program": "dft", "known_error": "In our tests on 54 crystals with direct gaps over 1.2 eV, it missed the refractive index measured below the gap by 3% on average, while Abbe numbers were about a quarter too high, and absorption near the edge was often only half the measured."}, "notes": ["The onsets share the error of HSE06's gap. In our tests on 150 semiconductors to which it gave 1 to 4 eV, HSE06 missed the measured gap by 0.3 eV on average, and was up to about 1 eV too narrow in ionic ones.", "The remaining notes are on the crystal's structure and ground state.", "The gap in r²SCAN+rVV10 is typically 20 to 30% too narrow, by our tests."], "values": {"refractive_index_at_long_wavelengths": 1.89, "electronic_permittivity": 3.57, "refractive_index_at_589_nm": 1.96, "refractive_index_at_589_nm_by_polarisation": {"across c": 1.96, "along c": 1.97}, "birefringence_at_long_wavelengths": 0.006, "birefringence_at_589_nm": 0.011, "abbe_number": 16, "onset_of_direct_absorption_at_1_per_μm_eV": 3.41, "onset_above_band_gap_eV": 0.47, "onset_of_direct_absorption_at_10_per_μm_eV": 3.95, "direct_absorption_at_589_nm_per_μm": 0, "efficiency_of_an_ideal_solar_cell_0.5_μm_thick_by_direct_absorption_percent": 1.5}, "structure": {"cell": {"a": 10.946, "c": 8.298}, "sites": [["Cs", "6c", 0.1455, 0.8545, 0], ["Cs", "6c", 0.4698, 0.5302, 0.3106], ["Ca", "2b", "1/3", "2/3", 0.7], ["S", "2b", "1/3", "2/3", 0.0263], ["S", "6c", 0.1961, 0.8039, 0.6002]], "relaxed_in": "r²SCAN+rVV10", "starting_structure": "a calculated one from the Alexandria database"}, "ground_state": {"method": "r²SCAN+rVV10", "program": "dft", "energy_above_hull_meV_per_atom": 3, "magnetic_order": "none"}, "notes_on_the_results": {"notes": ["Every transition is moved up by 0.66 eV, which makes the least direct gap 2.95 eV, as in HSE06. That is also its band gap.", "The transition across r²SCAN+rVV10's least direct gap, at Γ, is forbidden or nearly so: its Kane energy 2|p|²/m is under 0.01 eV. The first transition at that point whose mean Kane energy is 1 eV or more lies 1.92 eV higher.", "Direct absorption that is under 1 per μm, but can still matter in a thick piece, begins at the least direct gap of 2.95 eV.", "Some polarisation reaches 1 per μm at 3.37 eV, and at 3.47 eV all of them do, a spread of 0.11 eV. By axis, it is first reached at 3.47 eV across c and 3.37 eV along c.", "Up to 10 eV, the mean ε₂, smoothed by 0.1 eV, has a peak of 4.9 at 5.8 eV.", "Sunlight (AM1.5G) offers 2.1 mA/cm² above the band gap of 2.95 eV, of which a film 500 nm thick on a mirror, with no reflection at its front, absorbs 0.6. With only the radiative loss of a perfect absorber with that gap, a film's efficiency would be 1.5%."]}, "run_times": {"this_property": ["HSE06 single point with band energies (22 atoms, 3×3×3 k-mesh, bands at 4 k-points): 58 s on 32 vCPUs (Intel Xeon).", "r²SCAN+rVV10 single point with independent-particle optics (22 atoms, 36 k-points, 242 bands, k·p interpolation between the k-points): 6.1 min on 4 vCPUs (Intel Xeon).", "r²SCAN+rVV10 single point with independent-particle optics (22 atoms, 36 k-points, 1 k-point for the optics, 57 empty bands): 3.2 min on 4 vCPUs (Intel Xeon).", "Together these used 68 vCPU-minutes."]}}